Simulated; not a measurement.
{"formula": "OsOBr2", "space_group": "Immm", "property": "effective masses", "method": {"name": "r²SCAN+rVV10 without spin–orbit coupling or phonons, as the bare bands' conductivity masses, averaged over each edge's carriers at 300 K", "program": "The DFT code and BoltzTraP2 26.3.1", "known_error": "We have no test on magnets, whose masses depend strongly on the functional."}, "notes": ["The layers lie in the ab plane.", "A carrier's mass is the harmonic mean over directions.", "The distance to the next band is the least at one k-point, among the states within 0.1 eV of the edge.", "Spin–orbit coupling on its heavy atoms can change the masses markedly.", "The moments are held in their order, which a real crystal may have lost at 300 K. Another order, even of nearly the same energy, can halve or double a heavy mass.", "The remaining notes are on the crystal's structure and ground state.", "Without a U, the gap in r²SCAN+rVV10 of a compound with moments on an open d shell can be several times too narrow.", "r²SCAN+rVV10 can choose the wrong magnetic order, or give one to a crystal that really has none."], "caution": "Some of these results are doubtful; see the notes after them.", "structure": {"cell": {"a": 3.701, "b": 3.767, "c": 11.911}, "sites": [["Os", "2a", 0, 0, 0], ["O", "2b", 0, 0.5, 0.5], ["Br", "4j", 0.5, 0, 0.3577]], "relaxed_in": "r²SCAN+rVV10", "starting_structure": "a calculated one from the Open Quantum Materials Database"}, "values": {"electron_mass_mₑ": 0.26, "electron_masses_by_direction_mₑ": {"along a": 0.088, "along b": 8.4, "along c": 42}, "electron_mass_within_layers_mₑ": 0.17, "electron_density_of_states_mass_mₑ": 4.2, "effective_density_of_conduction_states_at_300_K_per_cm3": 2.1e+20, "distance_to_the_next_conduction_band_of_its_spin_eV": 0.0, "hole_mass_mₑ": 0.4, "hole_masses_by_direction_mₑ": {"along a": 0.14, "along b": 7.2, "along c": 14}, "hole_mass_within_layers_mₑ": 0.27, "hole_density_of_states_mass_mₑ": 2.6, "effective_density_of_valence_states_at_300_K_per_cm3": 1e+20, "distance_to_the_next_valence_band_of_its_spin_eV": 0.02}, "ground_state": {"method": "r²SCAN+rVV10", "program": "dft", "energy_above_hull_meV_per_atom": 0, "magnetic_order": "antiferromagnetic"}, "notes_on_the_results": {"notes": ["The gap of these bands, 0.49 eV, is well under HSE06's, 1.70, so a light band's mass is probably too light.", "The magnetic cell is twice as large as the crystal's primitive cell. That folds the bands, so the next band can be the same one, brought from another wavevector.", "The remaining notes are on the crystal's structure and ground state.", "The ground state leaves out spin–orbit coupling, which is strong on Os, and can change or remove the moments, and with them the order and any gap.", "By the formula's charges, its Os has four 5d electrons, and in an octahedron spin–orbit coupling usually leaves such an ion with no moment (J = 0). So the real crystal may well have no moments on Os, and no order of them. In our tests K₂OsBr₆ and Ba₂YIrO₆ kept their moments even with the coupling, though both are really non-magnetic (Warzanowski et al., doi:10.1103/PhysRevB.108.125120, 2023; and Hammerath et al., arXiv:1707.06027, 2017)."]}, "run_times": {"this_property": ["r²SCAN+rVV10 single point with band energies, 5 runs (8 atoms, 240 k-points, spin-polarised): from 10 s (bands at 259 k-points) to 23 s (bands at 320 k-points) on 16 vCPUs (AMD EPYC), summing to 73 s.", "BoltzTraP2, band interpolation and Boltzmann transport (8 atoms, 8 bands, 596 irreducible k-points): 9 s on 4 vCPUs (Intel Xeon).", "Together these used 20 vCPU-minutes."]}}